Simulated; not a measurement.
{"formula": "WFeB3", "space_group": "Cmcm", "property": "orbital make-up of the electronic states", "method": {"name": "r²SCAN, with Löwdin's projections of the states", "program": "our DFT code", "known_error": "In our tests on 61 crystals, our DFT code and VASP agreed within 0.05 eV on a centre and 1 point on a share nine times in ten, but another choice of orbitals often changes a share by 10 to 60% of itself, and typically moves a centre by 0.1 eV, or by 0.3 for an early metal's d and 0.7 for a metal's p."}, "notes": ["Our DFT code projects the states on free atoms' orbitals, made orthogonal by Löwdin's method, and our own script averages over energy, so counts and shares are approximate.", "A shell's centre is the mean energy of the middle 80% of its filled states, over all its element's atoms, and its marks are the means around their 10% and 90% points. Its count includes its share of the bonds, so a formally empty shell has one too.", "Energies are from the Fermi level, and states are counted down to −12 eV, or −17 for W 5d and B 2p. A shell may have gaps between its marks, so its centre is a mean and needn't be a level. Weight in a distant band can pull a mark far out, and the centre too.", "Densities of states are of both spins, and are converged to about 5%, except beside narrow peaks and in dips. Those at the Fermi level are averaged over about 0.1 eV, so beside a steep edge they take in its tail.", "The rest of the states lies in shells that aren't named, such as most elements' outer s, or in no orbital, as between the atoms. Most metals' empty p shells aren't projected on, so their neighbours' counts and shares take in part of that weight.", "These states are calculated without spin–orbit coupling, which would split W 5d.", "The remaining notes are on the crystal's structure and ground state.", "r²SCAN puts the magnetic metals Cr, Fe and Co too low in energy beside many of their compounds, so one that has been made can seem unstable, most of all where that element is among its competing phases.", "r²SCAN can give a metal moments that are too large, or that the real one lacks, and can choose the wrong order."], "caution": "The crystal's structure or ground state is in some doubt; see the notes after the results.", "structure": {"cell": {"a": 3.132, "b": 17.968, "c": 3.005}, "sites": [["W", "4c", 0, 0.0744, 0.25], ["Fe", "4c", 0, 0.7968, 0.25], ["B", "4c", 0, 0.3725, 0.25], ["B", "4c", 0, 0.4744, 0.25], ["B", "4c", 0, 0.6815, 0.25]], "relaxed_in": "r²SCAN", "starting_structure": "a calculated one from the Alexandria database"}, "values": {"filled_shells": {"W 5d": {"electrons_per_atom": 4.9, "centre_eV": -5.05, "lower_mark_eV": -10.6, "upper_mark_eV": -0.8}, "Fe 3d": {"electrons_per_atom": 6.8, "centre_eV": -2.78, "lower_mark_eV": -5.6, "upper_mark_eV": -0.7}, "B 2p": {"electrons_per_atom": 2.6, "centre_eV": -6.71, "lower_mark_eV": -11.5, "upper_mark_eV": -3.1}}, "states_at_the_fermi_level_per_eV_per_atom": 0.34, "mean_states_per_eV_per_atom_in_ranges_from_the_fermi_level": {"−1.5 to 0 eV": 0.41, "−0.3 to 0 eV": 0.38, "0 to 0.3 eV": 0.32, "0 to 1.5 eV": 0.44}, "shares_at_the_fermi_level_percent": {"Fe 3d": 47, "W 5d": 35, "B 2p": 14, "the rest": 4}, "states_at_the_fermi_level_per_eV_per_atom_of_its_element": {"W 5d": 0.59, "Fe 3d": 0.79, "B 2p": 0.08}}, "ground_state": {"method": "r²SCAN", "program": "our DFT code", "energy_above_hull_meV_per_atom": 139, "magnetic_order": "antiferromagnetic"}, "notes_on_the_results": {"notes": ["Within 1.5 eV of the Fermi level the density of states, per eV and atom and averaged over about 0.1 eV, is highest (0.61) at −1.10 eV. Within 1.5 eV of the Fermi level it is lowest (0.29) at −1.40 eV.", "The remaining notes are on the crystal's structure and ground state.", "In its magnetic order, a distortion strains the crystal by up to 0.2% and shifts atoms by up to 0.01 Å, which is averaged out in the structure that is given."]}, "run_times": {"this_property": ["Our DFT code, r²SCAN single point with density of states (20 atoms, 288 k-points, 1,936-point k-mesh for the density of states, spin-polarised): 62 s on 16 vCPUs (AMD EPYC)."]}}